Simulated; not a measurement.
{"formula": "WSi2", "space_group": "I4/mmm", "property": "thermal expansion", "method": {"name": "the quasi-harmonic approximation to first order (Grüneisen's relation), by finite displacements in r²SCAN", "program": "The DFT code for the forces and stresses, with our own scripts for the phonons and their sums", "known_error": "In our test of r²SCAN on 24 metals, mostly elements, the mean coefficient near 300 K was typically 10% from the measured one, and nine in ten were within 27%, while along an axis r²SCAN and PBEsol differed by up to 7 × 10⁻⁶/K in seven metals, and by 17 in a layered one."}, "notes": ["The phonons are frozen waves at 2 special wavevectors, in supercells of up to 12 atoms, with the crystal pulled and pushed by up to 0.8%.", "The modes and the stiffness are kept as at 0 K, so above 300 K a real crystal's coefficient usually rises further than these do.", "The full quasi-harmonic approximation, which lets the crystal soften as it swells, is no surer than the first order. Here it takes each frequency as a straight line in the strain, which raised its value by 1 to 8% in our test on seven cubic crystals.", "In our test, a finer set of wavevectors typically moved the Grüneisen parameter of a group of modes by under 0.1, but by up to 0.4, and its mean frequency by up to 6%.", "In a metal the axes are much less sure than their mean.", "Left out are defects, melting and other changes of phase, and any anharmonicity beyond the modes' shift with strain.", "The electrons are smeared by 0.25 eV, which weakens any anomaly that comes from the Fermi surface.", "A mean coefficient is over the directions, and at one temperature unless a range is named. The bulk moduli are Reuss's bound. Those at 0 and 300 K are the static lattice's at those temperatures' volumes, so they have only the softening that comes from swelling. The modes are grouped by frequency, and their Grüneisen parameters are weighted by heat capacity. Those, the thermal pressures and any compliances are at the volume of 0 K with zero-point motion, and the mean coefficient is the thermal pressure over three times the modulus there.", "The values leave out spin–orbit coupling."], "caution": "The crystal's structure or ground state is in some doubt; see the notes after the results.", "structure": {"cell": {"a": 3.212, "c": 7.803}, "sites": [["W", "2a", 0, 0, 0], ["Si", "4e", 0, 0, 0.3349]], "relaxed_in": "r²SCAN", "starting_structure": "a measured one from the Crystallography Open Database"}, "values": {"mean_linear_expansion_at_300_K_1e-6_per_K": 6.4, "expansion_by_axis_at_300_K_1e-6_per_K": {"a": 6.0, "b": 6.0, "c": 7.1}, "thermal_pressure_by_axis_at_300_K_MPa_per_K": {"a": 4.0, "b": 4.0, "c": 5.2}, "compliances_at_0_K_per_TPa": {"S11 + S12": 1.9, "S13": -0.32, "S33": 1.86}, "mean_linear_expansion_by_temperature_1e-6_per_K": {"100 K": 2.6, "200 K": 5.3, "300 K": 6.4, "400 K": 6.8, "500 K": 7.1, "700 K": 7.3, "1000 K": 7.4, "1300 K": 7.5}, "mean_linear_expansion_from_300_to_1000_K_1e-6_per_K": 7.2, "fully_quasi_harmonic_expansion_at_300_K_1e-6_per_K": 6.6, "mean_gruneisen_parameter_at_300_K": 1.67, "mean_frequency_by_third_of_the_modes_cm-1": {"lowest": 169, "middle": 286, "highest": 387}, "gruneisen_parameter_by_third_of_the_modes": {"lowest": 1.6, "middle": 1.8, "highest": 1.7}, "part_of_mean_expansion_by_third_of_the_modes_1e-6_per_K": {"lowest": 2.2, "middle": 2.3, "highest": 1.9}, "thermal_pressure_at_300_K_MPa_per_K": 4.4, "zero_point_swelling_percent_of_volume": 0.45, "volume_at_300_K_Å3_per_atom": 13.52, "density_at_300_K_g_per_cm3": 9.83, "static_bulk_modulus_GPa": 232, "bulk_modulus_at_0_K_GPa": 229, "bulk_modulus_at_300_K_GPa": 226, "heat_capacity_at_constant_pressure_at_300_K_J_per_K_mol_atoms": 21.5, "specific_heat_at_300_K_J_per_g_K": 0.269, "electrons_part_of_heat_capacity_J_per_K_mol_atoms": 0.1}, "measured": ["Measured: bulk modulus 222 GPa.", "Measured: density 9.8 g/cm³.", "Measured: density 9.87 g/cm³ (tetragonal, theoretical density).", "Measured: density 9.86 g/cm³.", "Measured: heat capacity 21.42 J/(K·mol of atoms) (298.15 K).", "Measured: heat capacity 15.35 cal/(mol K), or 21.41 J/(K·mol of atoms) (293 K).", "Measured: heat capacity 64.27 J/(mol K) (298.15 K).", "Measured: linear thermal expansion coefficient 8.31 10⁻⁶/K (298 to 1273 K).", "Measured: linear thermal expansion coefficient 7.5 10⁻⁶/K (tetragonal, single crystal, in the basal plane, 293 to 1073 K).", "Measured: linear thermal expansion coefficient 11.3 10⁻⁶/K (along c).", "Measured: linear thermal expansion coefficient 7.9 10⁻⁶/K (273 to 1473 K).", "Measured: linear thermal expansion coefficient 8.28 10⁻⁶/K (C11b).", "Measured: linear thermal expansion coefficient 9.7 10⁻⁶/K (tetragonal, single crystal, along c, 293 to 1073 K).", "Measured: volume 13.48 Å³/atom (diffraction)."], "ground_state": {"method": "r²SCAN", "program": "dft", "energy_above_hull_meV_per_atom": 0, "magnetic_order": "none"}, "notes_on_the_results": {"notes": ["The wavevectors were chosen by the learned potentials PET-OMAD and PET-MAD, which give 7.1 and 7.6 × 10⁻⁶/K for the mean coefficient, on structures that the potentials relaxed and DFT didn't. In our tests such a set typically missed a denser one's mean coefficient by 1%, and one time in ten by 4%, and an axis by three times as much.", "No mode at these wavevectors has a negative Grüneisen parameter.", "In DFT the crystal passes our test of stability at the wavevectors that give these numbers, near the volume that zero-point motion gives it. It is stable throughout the zone in the learned potentials PET-OMAD, PET-MAD and PET-OMat, on structures that the potentials relaxed and DFT didn't.", "A separate calculation of its harmonic spectrum, by frozen waves, found no imaginary mode at its own wavevectors.", "The remaining notes are on the crystal's structure and ground state.", "Learned potentials relaxed some other structures of this formula and put them higher, and DFT didn't calculate them, so one may still be lower."]}, "run_times": {"this_property": ["The learned potential PET-OMAD, relaxation, and quasi-harmonic phonons in supercells (3-atom unit cell): 37 s on 4 vCPUs (Intel Xeon).", "The learned potential PET-MAD, relaxation, and quasi-harmonic phonons in supercells (3-atom unit cell): 68 s on 4 vCPUs (Intel Xeon).", "The learned potential PET-OMat, relaxation, and quasi-harmonic phonons in supercells (3-atom unit cell): 38 s on 4 vCPUs (Intel Xeon).", "r²SCAN single point, 12 runs (3 atoms, 3,888 k-points): 3 to 10 s each on 4 vCPUs, summing to 84 s.", "r²SCAN single point, 32 runs (12 atoms): from 5 s (180 k-points) to 13 s (200 k-points) on 16 vCPUs, summing to 3.9 min.", "Together these used 77 vCPU-minutes."]}}